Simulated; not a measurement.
{"formula": "NaNbO3", "space_group": "P4/mbm", "property": "orbital make-up of the electronic states", "method": {"name": "r²SCAN, with Löwdin's projections of the states", "program": "our DFT code", "known_error": "In our tests on 61 crystals, our DFT code and VASP agreed within 0.05 eV on a centre and 1 point on a share nine times in ten, but another choice of orbitals often changes a share by 10 to 60% of itself, and typically moves a centre by 0.1 eV, or by 0.3 for an early metal's d and 0.7 for a metal's p."}, "notes": ["Our DFT code projects the states on free atoms' orbitals, made orthogonal by Löwdin's method, and our own script averages over energy, so counts and shares are approximate.", "A shell's centre is the mean energy of the middle 80% of its filled states, over all its element's atoms, and its marks are the means around their 10% and 90% points. Its count includes its share of the bonds, so a formally empty shell has one too.", "What a shell has below the lowest energy that is counted, as in the 2s bands of N, O and F, is left out, so its count can be short.", "Energies are from the valence-band top, and states are counted down to −12 eV. A shell may have gaps between its marks, so its centre is a mean and needn't be a level. Weight in a distant band can pull a mark far out, and the centre too.", "The shares of the highest filled and the lowest empty state are means over any states that are degenerate with them. Those within 0.3 eV can differ, since a flatter band nearby can outweigh that state.", "The rest of the states lies in shells that aren't named, such as most elements' outer s, or in no orbital, as between the atoms. Most metals' empty p shells aren't projected on, so their neighbours' counts and shares take in part of that weight.", "The remaining notes are on the crystal's structure and ground state.", "A real form can lie above another if it is made at high pressure or temperature. DFT can also misrank two forms, as r²SCAN puts rutile above anatase, and hcp Co above bcc.", "The gap in r²SCAN is typically 20 to 30% too narrow, by our tests."], "structure": {"cell": {"a": 5.478, "c": 3.961}, "sites": [["Na", "2c", 0, 0.5, 0.5], ["Nb", "2a", 0, 0, 0], ["O", "2b", 0, 0, 0.5], ["O", "4g", 0.1966, 0.6966, 0]], "relaxed_in": "r²SCAN", "starting_structure": "a measured one from the Crystallography Open Database"}, "values": {"filled_shells": {"Nb 4d": {"electrons_per_atom": 2.5, "centre_eV": -3.81, "lower_mark_eV": -5.2, "upper_mark_eV": -2.1}, "O 2p": {"electrons_per_atom": 4.9, "centre_eV": -2.31, "lower_mark_eV": -4.6, "upper_mark_eV": -0.6}}, "shares_within_0.3_eV_of_the_valence_band_top_percent": {"O 2p": 99, "the rest": 1}, "shares_within_0.3_eV_of_the_conduction_band_bottom_percent": {"Nb 4d": 96, "O 2p": 4, "the rest": 1}, "shares_of_the_highest_filled_state_percent": {"O 2p": 100}, "shares_of_the_lowest_empty_state_percent": {"Nb 4d": 100}}, "ground_state": {"method": "r²SCAN", "program": "our DFT code", "energy_above_hull_meV_per_atom": 15, "magnetic_order": "none"}, "notes_on_the_results": {"notes": ["The remaining notes are on the crystal's structure and ground state.", "The crystal lies 15 meV per atom above another structure of this formula, a measured one (COD 9013407) in space group R3c."]}, "run_times": {"this_property": ["Our DFT code, r²SCAN single point with density of states (10 atoms, 175 k-points, 1,400-point k-mesh for the density of states): 8 s on 16 vCPUs (AMD EPYC)."]}}